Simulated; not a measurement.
{"formula": "MgHfO3", "space_group": "Pnma", "property": "spin–orbit splittings at the band edges", "method": {"name": "r²SCAN with spin–orbit coupling", "program": "dft", "known_error": "In our tests on 11 semiconductors with no atom heavier than tellurium, r²SCAN's split-off energies were typically 5% under the measured ones (in Carrier and Wei, arXiv:cond-mat/0403409), while its gaps are usually too narrow, and its spin splittings have had only one test against measurement (Sakano et al., arXiv:1205.3005)."}, "notes": ["The bands, and so the gap, were made self-consistent with spin–orbit coupling, with no atom moved.", "The crystal has an inversion, which with time reversal keeps every level twofold, so no band's spins are split.", "The remaining notes are on the crystal's structure and ground state.", "The gap in r²SCAN is typically 20 to 30% too narrow, by our tests."], "caution": "The crystal's structure or ground state is in some doubt; see the notes after the results.", "structure": {"cell": {"a": 5.463, "b": 7.788, "c": 5.299}, "sites": [["Mg", "4c", 0.0385, 0.25, 0.4973], ["Hf", "4a", 0, 0, 0], ["O", "4c", 0.4188, 0.25, 0.3683], ["O", "8d", 0.1745, 0.5705, 0.3308]], "relaxed_in": "r²SCAN", "starting_structure": "a guess, made by putting other elements into another crystal's structure, and relaxing or resizing it with learned potentials"}, "values": {"r²SCAN_gap_without_the_coupling_eV": 5.18, "r²SCAN_gap_with_the_coupling_eV": 5.14, "valence_top_at": "Γ", "conduction_bottom_at": "Γ", "valence_spin_splitting_meV": 0, "valence_spin_splitting_coefficient_α_eV_Å": 0, "conduction_spin_splitting_meV": 0, "conduction_spin_splitting_coefficient_α_eV_Å": 0}, "ground_state": {"method": "r²SCAN", "program": "dft", "energy_above_hull_meV_per_atom": 108, "magnetic_order": "none"}, "notes_on_the_results": {"notes": ["Without the coupling, neither edge is a threefold level that lies clear of the other bands, so no split-off energy is given.", "The remaining notes are on the crystal's structure and ground state.", "Another structure of this formula, one from Alexandria in space group R3c, lies 76 meV per atom below the crystal."]}, "run_times": {"this_property": ["r²SCAN+SOC single point with band energies (20 atoms, 36 k-points, with a search for the band edges over many further k-points): 14 s on 16 vCPUs (AMD EPYC)."]}}